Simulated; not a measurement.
{"material": "amorphous AlBO₃ on 4H-SiC", "family": "amorphous insulators on GaN and silicon carbide", "design": {"channel": "4H-SiC", "host": "Al", "guest": "B", "share": 0.5, "nitrogen": 0}, "what": "one periodic stack of amorphous AlBO₃ and 4H-SiC(0001), with two interfaces", "formula": "Al24B24C120H24O84Si120", "method": "Quenched from the melt with the learned potential PET-MAD, and partly relaxed in r²SCAN with the channel's inner planes held. The barriers use this stack's line-up, HSE06 edges for the channel, and dielectric-dependent PBE0 edges for the vibrating glass. The channel is two mirrored halves, whose backs are capped with hydrogen and face each other across a gap.", "check_against_measurements": {"summary": "Barriers for holes were compared with 18 photoemission values from three groups, mostly of simple oxides on GaN. A change of insulator within one group's values was 0.63 eV off, against 1.03 eV for predicting no change, but among the metal oxides alone it was hardly better than predicting no change. Barriers for electrons failed the same check (1.6 eV off, no better than no change), and oxynitrides, the interface's own dipole and the other properties are unchecked.", "properties": {"barrier for holes": {"bar": "missed, with an error in a change of 0.63 eV, where 0.5 was allowed and predicting no change gives 1.03", "least_change_taken_as_resolved": "0.65 eV"}}, "failed": {"barrier for electrons": "an error in a change of 1.63 eV, against a bar of 0.50 and 1.60 for predicting no change"}}, "known_limit": "Against 12 measured cases on GaN and SiC, ten of this method's conduction edges were within about 0.8 eV, as often high as low. MgO's was about 3 eV too low, and that of an oxide of Al and Ti 1.5 eV too high. So a change in the barrier for electrons between insulators was no better than predicting none.", "caveats": ["By our own rule, a cell is partly crystallised if its cations' strongest Bragg peak is over half a perfect crystal's. Glassy ones have 0.15 to 0.4 of it, and some lie between.", "The hybrid's gaps of these glasses can miss those of real films by about 2 eV either way. Silica's is 9.9 eV against a measured 8.9 (Afanas'ev and Stesmans, 2000), and MgO's barriers on GaN are 2.3 eV for holes and 0.1 for electrons, against a measured 1.2 and 2.8 (Supardan and colleagues, 2019)."], "against_photoemission": "This very pair wasn't compared. In the check's Al₂O₃ on 4H-SiC, the insulator's conduction edge over the channel's valence edge is 0.82 eV below one group's measured value, and the barrier for holes is 0.71 eV above one group's measured value. In the check's Al₂Hf₂O₇ on 4H-SiC, the insulator's conduction edge over the channel's valence edge is 0.24 eV below one group's measured value, and the barrier for holes is 1.01 eV above one group's measured value. This design may miss by another amount.", "quench_ps": 14.1, "partly_crystallised": false, "strongest_bragg_peak_of_the_cations": 0.153, "barriers_ev": {"electrons": 2.002, "holes": 3.34}, "r2scan_gap_at_one_k_point_ev": 1.256, "largest_force_left_ev_angstrom": 0.096, "structure_from_learned_potential": {"lattice_angstrom": [[9.228, 5.328, 0.0], [-9.228, 5.328, 0.0], [0.0, 0.0, 46.169]], "sites_fractional": [["Si", 0.995, 0.5117, 0.5956], ["Si", 0.1677, 0.8422, 0.5937], ["Si", 0.9969, 0.0016, 0.5903], ["Si", 0.1679, 0.3425, 0.5929], ["Si", 0.3303, 0.6631, 0.5939], ["Si", 0.3324, 0.1699, 0.5924], ["Si", 0.5006, 0.5019, 0.5915], ["Si", 0.6747, 0.8393, 0.5924], ["Si", 0.5039, 0.0045, 0.5943], ["Si", 0.6614, 0.3322, 0.5928], ["Si", 0.8323, 0.6677, 0.592], ["Si", 0.8341, 0.1757, 0.5931], ["C", 0.1664, 0.6723, 0.5814], ["C", 0.336, 0.0046, 0.5801], ["C", 0.1655, 0.1708, 0.5803], ["C", 0.3343, 0.5026, 0.5786], ["C", 0.5003, 0.8334, 0.5819], ["C", 0.4978, 0.3333, 0.5789], ["C", 0.6675, 0.6698, 0.5793], ["C", 0.8351, 0.0085, 0.5786], ["C", 0.6665, 0.1699, 0.579], ["C", 0.8283, 0.4993, 0.5796], ["C", 0.9992, 0.8356, 0.5787], ["C", 0.001, 0.3439, 0.5811], ["Si", 0.1663, 0.6673, 0.5397], ["Si", 0.3342, 0.0008, 0.5391], ["Si", 0.1666, 0.1677, 0.5387], ["Si", 0.3333, 0.5006, 0.5384], ["Si", 0.4997, 0.833, 0.5397], ["Si", 0.4997, 0.3327, 0.5384], ["Si", 0.6668, 0.6672, 0.5386], ["Si", 0.8334, 0.0016, 0.5383], ["Si", 0.6665, 0.1673, 0.5387], ["Si", 0.8325, 0.4991, 0.5389], ["Si", 0.9999, 0.8333, 0.5384], ["Si", 0.0001, 0.336, 0.5395], ["C", 0.1667, 0.5, 0.5255], ["C", 0.3333, 0.8333, 0.5255], ["C", 0.1667, 1.0, 0.5255], ["C", 0.3333, 0.3333, 0.5255], ["C", 0.5, 0.6667, 0.5255], ["C", 0.5, 0.1667, 0.5255], ["C", 0.6667, 0.5, 0.5255], ["C", 0.8333, 0.8333, 0.5255], ["C", 0.6667, 1.0, 0.5255], ["C", 0.8333, 0.3333, 0.5255], ["C", 0.0, 0.6667, 0.5255], ["C", 0.0, 0.1667, 0.5255], ["Si", 0.1667, 0.5, 0.4845], ["Si", 0.3333, 0.8333, 0.4845], ["Si", 0.1667, 1.0, 0.4845], ["Si", 0.3333, 0.3333, 0.4845], ["Si", 0.5, 0.6667, 0.4845], ["Si", 0.5, 0.1667, 0.4845], ["Si", 0.6667, 0.5, 0.4845], ["Si", 0.8333, 0.8333, 0.4845], ["Si", 0.6667, 1.0, 0.4845], ["Si", 0.8333, 0.3333, 0.4845], ["Si", 0.0, 0.6667, 0.4845], ["Si", 0.0, 0.1667, 0.4845], ["C", 0.1667, 0.6667, 0.4708], ["C", 0.3333, 0.0, 0.4708], ["C", 0.1667, 0.1667, 0.4708], ["C", 0.3333, 0.5, 0.4708], ["C", 0.5, 0.8333, 0.4708], ["C", 0.5, 0.3333, 0.4708], ["C", 0.6667, 0.6667, 0.4708], ["C", 0.8333, 0.0, 0.4708], ["C", 0.6667, 0.1667, 0.4708], ["C", 0.8333, 0.5, 0.4708], ["C", 0.0, 0.8333, 0.4708], ["C", 0.0, 0.3333, 0.4708], ["Si", 0.1667, 0.6667, 0.4299], ["Si", 0.3333, 0.0, 0.4299], ["Si", 0.1667, 0.1667, 0.4299], ["Si", 0.3333, 0.5, 0.4299], ["Si", 0.5, 0.8333, 0.4299], ["Si", 0.5, 0.3333, 0.4299], ["Si", 0.6667, 0.6667, 0.4299], ["Si", 0.8333, 0.0, 0.4299], ["Si", 0.6667, 0.1667, 0.4299], ["Si", 0.8333, 0.5, 0.4299], ["Si", 0.0, 0.8333, 0.4299], ["Si", 0.0, 0.3333, 0.4299], ["C", 1.0, 0.5, 0.4164], ["C", 0.1667, 0.8333, 0.4164], ["C", 0.0, 0.0, 0.4164], ["C", 0.1667, 0.3333, 0.4164], ["C", 0.3333, 0.6667, 0.4164], ["C", 0.3333, 0.1667, 0.4164], ["C", 0.5, 0.5, 0.4164], ["C", 0.6667, 0.8333, 0.4164], ["C", 0.5, 1.0, 0.4164], ["C", 0.6667, 0.3333, 0.4164], ["C", 0.8333, 0.6667, 0.4164], ["C", 0.8333, 0.1667, 0.4164], ["Si", 1.0, 0.5, 0.3754], ["Si", 0.1667, 0.8333, 0.3754], ["Si", 0.0, 0.0, 0.3754], ["Si", 0.1667, 0.3333, 0.3754], ["Si", 0.3333, 0.6667, 0.3754], ["Si", 0.3333, 0.1667, 0.3754], ["Si", 0.5, 0.5, 0.3754], ["Si", 0.6667, 0.8333, 0.3754], ["Si", 0.5, 1.0, 0.3754], ["Si", 0.6667, 0.3333, 0.3754], ["Si", 0.8333, 0.6667, 0.3754], ["Si", 0.8333, 0.1667, 0.3754], ["C", 0.1667, 0.6667, 0.3618], ["C", 0.3333, 0.0, 0.3618], ["C", 0.1667, 0.1667, 0.3618], ["C", 0.3333, 0.5, 0.3618], ["C", 0.5, 0.8333, 0.3618], ["C", 0.5, 0.3333, 0.3618], ["C", 0.6667, 0.6667, 0.3618], ["C", 0.8333, 0.0, 0.3618], ["C", 0.6667, 0.1667, 0.3618], ["C", 0.8333, 0.5, 0.3618], ["C", 0.0, 0.8333, 0.3618], ["C", 0.0, 0.3333, 0.3618], ["H", 0.1667, 0.6667, 0.3386], ["H", 0.3333, 0.0, 0.3386], ["H", 0.1667, 0.1667, 0.3386], ["H", 0.3333, 0.5, 0.3386], ["H", 0.5, 0.8333, 0.3386], ["H", 0.5, 0.3333, 0.3386], ["H", 0.6667, 0.6667, 0.3386], ["H", 0.8333, 0.0, 0.3386], ["H", 0.6667, 0.1667, 0.3386], ["H", 0.8333, 0.5, 0.3386], ["H", 0.0, 0.8333, 0.3386], ["H", 0.0, 0.3333, 0.3386], ["Si", 0.0026, 0.5016, 0.0003], ["Si", 0.1615, 0.8381, 0.9991], ["Si", 0.9986, 0.9984, 0.0007], ["Si", 0.1653, 0.3388, 0.0008], ["Si", 0.3332, 0.6695, 0.0003], ["Si", 0.3347, 0.1752, 0.9994], ["Si", 0.5, 0.5045, 0.9998], ["Si", 0.6684, 0.8349, 0.9998], ["Si", 0.4989, 0.0006, 0.9985], ["Si", 0.6659, 0.3381, 0.9984], ["Si", 0.8315, 0.6673, 0.999], ["Si", 0.8337, 0.1717, 0.9975], ["C", 0.1666, 0.6723, 0.0129], ["C", 0.3335, 0.0039, 0.0119], ["C", 0.1656, 0.1699, 0.0131], ["C", 0.3328, 0.5029, 0.014], ["C", 0.5005, 0.837, 0.0136], ["C", 0.5005, 0.3368, 0.0139], ["C", 0.6674, 0.6695, 0.0141], ["C", 0.8343, 0.0051, 0.0123], ["C", 0.6654, 0.1684, 0.0113], ["C", 0.8349, 0.5012, 0.013], ["C", 0.9971, 0.8329, 0.0144], ["C", 0.9971, 0.3335, 0.0141], ["Si", 0.1664, 0.668, 0.0542], ["Si", 0.3337, 0.0007, 0.0538], ["Si", 0.1668, 0.1675, 0.0543], ["Si", 0.3336, 0.5006, 0.0546], ["Si", 0.5, 0.8341, 0.0544], ["Si", 0.5003, 0.334, 0.0543], ["Si", 0.6669, 0.6671, 0.0544], ["Si", 0.8336, 0.0012, 0.0539], ["Si", 0.6664, 0.1669, 0.0536], ["Si", 0.8335, 0.5002, 0.054], ["Si", 0.999, 0.8325, 0.0547], ["Si", 0.9988, 0.3327, 0.0546], ["C", 0.1667, 0.5, 0.0681], ["C", 0.3333, 0.8333, 0.0681], ["C", 0.1667, 1.0, 0.0681], ["C", 0.3333, 0.3333, 0.0681], ["C", 0.5, 0.6667, 0.0681], ["C", 0.5, 0.1667, 0.0681], ["C", 0.6667, 0.5, 0.0681], ["C", 0.8333, 0.8333, 0.0681], ["C", 0.6667, 1.0, 0.0681], ["C", 0.8333, 0.3333, 0.0681], ["C", 0.0, 0.6667, 0.0681], ["C", 0.0, 0.1667, 0.0681], ["Si", 0.1667, 0.5, 0.1091], ["Si", 0.3333, 0.8333, 0.1091], ["Si", 0.1667, 1.0, 0.1091], ["Si", 0.3333, 0.3333, 0.1091], ["Si", 0.5, 0.6667, 0.1091], ["Si", 0.5, 0.1667, 0.1091], ["Si", 0.6667, 0.5, 0.1091], ["Si", 0.8333, 0.8333, 0.1091], ["Si", 0.6667, 1.0, 0.1091], ["Si", 0.8333, 0.3333, 0.1091], ["Si", 0.0, 0.6667, 0.1091], ["Si", 0.0, 0.1667, 0.1091], ["C", 0.1667, 0.6667, 0.1227], ["C", 0.3333, 0.0, 0.1227], ["C", 0.1667, 0.1667, 0.1227], ["C", 0.3333, 0.5, 0.1227], ["C", 0.5, 0.8333, 0.1227], ["C", 0.5, 0.3333, 0.1227], ["C", 0.6667, 0.6667, 0.1227], ["C", 0.8333, 0.0, 0.1227], ["C", 0.6667, 0.1667, 0.1227], ["C", 0.8333, 0.5, 0.1227], ["C", 0.0, 0.8333, 0.1227], ["C", 0.0, 0.3333, 0.1227], ["Si", 0.1667, 0.6667, 0.1636], ["Si", 0.3333, 0.0, 0.1636], ["Si", 0.1667, 0.1667, 0.1636], ["Si", 0.3333, 0.5, 0.1636], ["Si", 0.5, 0.8333, 0.1636], ["Si", 0.5, 0.3333, 0.1636], ["Si", 0.6667, 0.6667, 0.1636], ["Si", 0.8333, 0.0, 0.1636], ["Si", 0.6667, 0.1667, 0.1636], ["Si", 0.8333, 0.5, 0.1636], ["Si", 0.0, 0.8333, 0.1636], ["Si", 0.0, 0.3333, 0.1636], ["C", 1.0, 0.5, 0.1771], ["C", 0.1667, 0.8333, 0.1771], ["C", 0.0, 0.0, 0.1771], ["C", 0.1667, 0.3333, 0.1771], ["C", 0.3333, 0.6667, 0.1771], ["C", 0.3333, 0.1667, 0.1771], ["C", 0.5, 0.5, 0.1771], ["C", 0.6667, 0.8333, 0.1771], ["C", 0.5, 1.0, 0.1771], ["C", 0.6667, 0.3333, 0.1771], ["C", 0.8333, 0.6667, 0.1771], ["C", 0.8333, 0.1667, 0.1771], ["Si", 1.0, 0.5, 0.2181], ["Si", 0.1667, 0.8333, 0.2181], ["Si", 0.0, 0.0, 0.2181], ["Si", 0.1667, 0.3333, 0.2181], ["Si", 0.3333, 0.6667, 0.2181], ["Si", 0.3333, 0.1667, 0.2181], ["Si", 0.5, 0.5, 0.2181], ["Si", 0.6667, 0.8333, 0.2181], ["Si", 0.5, 1.0, 0.2181], ["Si", 0.6667, 0.3333, 0.2181], ["Si", 0.8333, 0.6667, 0.2181], ["Si", 0.8333, 0.1667, 0.2181], ["C", 0.1667, 0.6667, 0.2318], ["C", 0.3333, 0.0, 0.2318], ["C", 0.1667, 0.1667, 0.2318], ["C", 0.3333, 0.5, 0.2318], ["C", 0.5, 0.8333, 0.2318], ["C", 0.5, 0.3333, 0.2318], ["C", 0.6667, 0.6667, 0.2318], ["C", 0.8333, 0.0, 0.2318], ["C", 0.6667, 0.1667, 0.2318], ["C", 0.8333, 0.5, 0.2318], ["C", 0.0, 0.8333, 0.2318], ["C", 0.0, 0.3333, 0.2318], ["H", 0.1667, 0.6667, 0.255], ["H", 0.3333, 0.0, 0.255], ["H", 0.1667, 0.1667, 0.255], ["H", 0.3333, 0.5, 0.255], ["H", 0.5, 0.8333, 0.255], ["H", 0.5, 0.3333, 0.255], ["H", 0.6667, 0.6667, 0.255], ["H", 0.8333, 0.0, 0.255], ["H", 0.6667, 0.1667, 0.255], ["H", 0.8333, 0.5, 0.255], ["H", 0.0, 0.8333, 0.255], ["H", 0.0, 0.3333, 0.255], ["B", 0.7891, 0.9663, 0.7865], ["B", 0.9864, 0.4283, 0.7903], ["Al", 0.1221, 0.1575, 0.8561], ["O", 0.8484, 0.6437, 0.8852], ["O", 0.2687, 0.4927, 0.7255], ["O", 0.342, 0.4085, 0.7801], ["O", 0.4643, 0.4621, 0.6803], ["O", 0.3337, 0.1882, 0.9644], ["O", 0.3532, 0.8588, 0.7551], ["O", 0.841, 0.1887, 0.9616], ["O", 0.8668, 0.8009, 0.8477], ["O", 0.5005, 0.485, 0.626], ["O", 0.6928, 0.8507, 0.7717], ["Al", 0.5924, 0.329, 0.8496], ["Al", 0.4893, 0.1156, 0.6988], ["Al", 0.3283, 0.0538, 0.8845], ["B", 0.0315, 0.396, 0.9052], ["O", 0.8449, 0.9498, 0.8133], ["O", 0.8139, 0.3304, 0.7358], ["O", 0.912, 0.508, 0.7882], ["B", 0.9098, 0.4533, 0.7204], ["O", 0.8654, 0.8383, 0.7169], ["B", 0.4951, 0.251, 0.7922], ["O", 0.1692, 0.04, 0.8697], ["B", 0.5193, 0.0625, 0.9336], ["O", 0.5108, 0.5081, 0.965], ["O", 0.8853, 0.5647, 0.7287], ["O", 0.1205, 0.8459, 0.7167], ["Al", 0.3189, 0.3471, 0.8157], ["O", 0.6266, 0.3119, 0.78], ["O", 0.1687, 0.0378, 0.9286], ["O", 0.0721, 0.4348, 0.7684], ["O", 0.0017, 0.46, 0.7006], ["O", 0.6358, 0.3132, 0.6296], ["Al", 0.6752, 0.1686, 0.646], ["B", 0.7983, 0.2067, 0.9346], ["B", 0.9226, 0.6232, 0.6446], ["O", 0.1786, 0.3655, 0.6283], ["O", 0.2804, 0.3397, 0.8594], ["O", 0.0656, 0.4276, 0.8754], ["O", 0.6259, 0.4969, 0.912], ["Al", 0.0017, 0.6868, 0.806], ["O", 0.1414, 0.4733, 0.9233], ["O", 0.6607, 0.8381, 0.9649], ["O", 0.3813, 0.1288, 0.7818], ["O", 0.7216, 0.857, 0.6265], ["B", 0.5892, 0.539, 0.7389], ["O", 0.3241, 0.077, 0.7196], ["O", 0.4618, 0.7536, 0.6859], ["O", 0.4613, 0.2372, 0.8759], ["O", 0.0062, 0.9826, 0.9656], ["Al", 0.9435, 0.7257, 0.7077], ["B", 0.422, 0.8451, 0.6829], ["O", 0.1657, 0.8704, 0.6282], ["O", 0.5612, 0.6434, 0.7258], ["O", 0.1489, 0.0249, 0.6822], ["O", 0.2423, 0.4896, 0.6728], ["O", 0.326, 0.6962, 0.8744], ["O", 0.6918, 0.5765, 0.7583], ["O", 0.39, 0.9431, 0.6802], ["O", 0.1615, 0.362, 0.9655], ["O", 0.529, 0.4012, 0.7259], ["B", 0.4219, 0.6876, 0.8956], ["O", 0.3236, 0.1752, 0.6295], ["O", 0.4987, 0.98, 0.9611], ["O", 0.6138, 0.4991, 0.863], ["O", 0.8177, 0.6529, 0.9641], ["O", 0.8266, 0.1854, 0.6281], ["B", 0.9078, 0.7054, 0.8585], ["B", 0.2763, 0.1766, 0.937], ["B", 0.2807, 0.7684, 0.7763], ["B", 0.3471, 0.6627, 0.8141], ["O", 0.7456, 0.3139, 0.85], ["O", 0.3405, 0.6755, 0.9651], ["Al", 0.5011, 0.8085, 0.9499], ["O", 0.4935, 0.2686, 0.6811], ["B", 0.1176, 0.4499, 0.953], ["O", 0.85, 0.9688, 0.6685], ["O", 0.1686, 0.7567, 0.7907], ["O", 0.4076, 0.553, 0.8915], ["O", 0.8426, 0.665, 0.6271], ["O", 0.9532, 0.1703, 0.8521], ["O", 0.3894, 0.7909, 0.8274], ["O", 0.3112, 0.6274, 0.6291], ["O", 0.6602, 0.1414, 0.9246], ["O", 0.3226, 0.285, 0.9183], ["O", 0.8961, 0.2873, 0.912], ["Al", 0.1608, 0.0124, 0.6456], ["O", 0.407, 0.0353, 0.9178], ["Al", 0.2598, 0.4976, 0.8655], ["B", 0.8472, 0.937, 0.6417], ["O", 0.3575, 0.9337, 0.8625], ["Al", 0.4847, 0.3405, 0.646], ["Al", 0.7647, 0.4555, 0.7619], ["O", 0.309, 0.5347, 0.8275], ["Al", 0.7104, 0.8233, 0.7361], ["O", 0.6708, 0.1637, 0.6838], ["Al", 0.3938, 0.0368, 0.7528], ["Al", 0.115, 0.3882, 0.7019], ["Al", 0.4069, 0.5761, 0.6988], ["Al", 0.9176, 0.0225, 0.7026], ["O", 0.8536, 0.1098, 0.7803], ["O", 0.9311, 0.6585, 0.6725], ["O", 0.6632, 0.3516, 0.9634], ["O", 0.9739, 0.3488, 0.8149], ["B", 0.244, 0.495, 0.6434], ["O", 0.1488, 0.8612, 0.9638], ["O", 0.4751, 0.3121, 0.8182], ["B", 0.105, 0.9533, 0.9526], ["O", 0.503, 0.7956, 0.9128], ["B", 0.7043, 0.5544, 0.887], ["B", 0.3583, 0.8166, 0.8556], ["B", 0.4931, 0.3784, 0.6978], ["Al", 0.9647, 0.1652, 0.8124], ["Al", 0.7314, 0.1493, 0.7221], ["O", 0.0303, 0.2056, 0.7053], ["O", 0.525, 0.0217, 0.6289], ["Al", 0.2548, 0.4857, 0.7642], ["O", 0.9808, 0.5431, 0.6307], ["O", 0.1407, 0.1899, 0.8162], ["B", 0.1942, 0.9793, 0.7064], ["O", 0.9162, 0.7837, 0.7974], ["O", 0.556, 0.1003, 0.7326], ["O", 0.9914, 0.9946, 0.6273], ["O", 0.3296, 0.6635, 0.7837], ["O", 0.0304, 0.4966, 0.9651], ["Al", 0.4393, 0.3873, 0.8908], ["B", 0.8761, 0.8388, 0.8193], ["Al", 0.6597, 0.5058, 0.9498], ["O", 0.9883, 0.6633, 0.8432], ["O", 0.7549, 0.9978, 0.7206], ["Al", 0.9047, 0.3122, 0.8528]]}, "structure_after_r2scan": {"lattice_angstrom": [[9.228, 5.328, 0.0], [-9.228, 5.328, 0.0], [0.0, 0.0, 46.169]], "sites_fractional": [["Si", 0.995, 0.505, 0.5952], ["Si", 0.1676, 0.8374, 0.5942], ["Si", 0.9973, 0.9986, 0.5906], ["Si", 0.1675, 0.3383, 0.5931], ["Si", 0.3309, 0.6589, 0.5953], ["Si", 0.3316, 0.1658, 0.5927], ["Si", 0.5001, 0.4972, 0.5928], ["Si", 0.6746, 0.8363, 0.5931], ["Si", 0.5033, 0.0019, 0.5947], ["Si", 0.6633, 0.3297, 0.5928], ["Si", 0.8337, 0.6642, 0.5927], ["Si", 0.8352, 0.1708, 0.593], ["C", 0.1673, 0.6682, 0.582], ["C", 0.3354, 0.001, 0.5803], ["C", 0.1655, 0.1679, 0.5804], ["C", 0.3349, 0.4997, 0.5792], ["C", 0.5001, 0.8305, 0.5827], ["C", 0.4982, 0.3301, 0.5794], ["C", 0.6673, 0.6661, 0.5802], ["C", 0.8351, 0.0042, 0.5787], ["C", 0.6672, 0.1668, 0.5792], ["C", 0.8292, 0.4968, 0.5795], ["C", 0.9995, 0.8326, 0.5791], ["C", 0.0012, 0.3393, 0.5809], ["Si", 0.1668, 0.6668, 0.5399], ["Si", 0.3341, 0.0003, 0.5392], ["Si", 0.1666, 0.1671, 0.5388], ["Si", 0.3337, 0.5003, 0.5388], ["Si", 0.4996, 0.8323, 0.54], ["Si", 0.4997, 0.3322, 0.5386], ["Si", 0.6666, 0.6664, 0.5391], ["Si", 0.8334, 0.0009, 0.5384], ["Si", 0.6667, 0.1669, 0.5388], ["Si", 0.8324, 0.4988, 0.5388], ["Si", 0.9998, 0.8327, 0.5386], ["Si", 0.0001, 0.3351, 0.5394], ["C", 0.1667, 0.5, 0.5255], ["C", 0.3333, 0.8333, 0.5255], ["C", 0.1667, 1.0, 0.5255], ["C", 0.3333, 0.3333, 0.5255], ["C", 0.5, 0.6667, 0.5255], ["C", 0.5, 0.1667, 0.5255], ["C", 0.6667, 0.5, 0.5255], ["C", 0.8333, 0.8333, 0.5255], ["C", 0.6667, 1.0, 0.5255], ["C", 0.8333, 0.3333, 0.5255], ["C", 0.0, 0.6667, 0.5255], ["C", 0.0, 0.1667, 0.5255], ["Si", 0.1667, 0.5, 0.4845], ["Si", 0.3333, 0.8333, 0.4845], ["Si", 0.1667, 1.0, 0.4845], ["Si", 0.3333, 0.3333, 0.4845], ["Si", 0.5, 0.6667, 0.4845], ["Si", 0.5, 0.1667, 0.4845], ["Si", 0.6667, 0.5, 0.4845], ["Si", 0.8333, 0.8333, 0.4845], ["Si", 0.6667, 1.0, 0.4845], ["Si", 0.8333, 0.3333, 0.4845], ["Si", 0.0, 0.6667, 0.4845], ["Si", 0.0, 0.1667, 0.4845], ["C", 0.1667, 0.6667, 0.4708], ["C", 0.3333, 0.0, 0.4708], ["C", 0.1667, 0.1667, 0.4708], ["C", 0.3333, 0.5, 0.4708], ["C", 0.5, 0.8333, 0.4708], ["C", 0.5, 0.3333, 0.4708], ["C", 0.6667, 0.6667, 0.4708], ["C", 0.8333, 0.0, 0.4708], ["C", 0.6667, 0.1667, 0.4708], ["C", 0.8333, 0.5, 0.4708], ["C", 0.0, 0.8333, 0.4708], ["C", 0.0, 0.3333, 0.4708], ["Si", 0.1667, 0.6667, 0.4299], ["Si", 0.3333, 0.0, 0.4299], ["Si", 0.1667, 0.1667, 0.4299], ["Si", 0.3333, 0.5, 0.4299], ["Si", 0.5, 0.8333, 0.4299], ["Si", 0.5, 0.3333, 0.4299], ["Si", 0.6667, 0.6667, 0.4299], ["Si", 0.8333, 0.0, 0.4299], ["Si", 0.6667, 0.1667, 0.4299], ["Si", 0.8333, 0.5, 0.4299], ["Si", 0.0, 0.8333, 0.4299], ["Si", 0.0, 0.3333, 0.4299], ["C", 1.0, 0.5, 0.4164], ["C", 0.1667, 0.8333, 0.4164], ["C", 0.0, 0.0, 0.4164], ["C", 0.1667, 0.3333, 0.4164], ["C", 0.3333, 0.6667, 0.4164], ["C", 0.3333, 0.1667, 0.4164], ["C", 0.5, 0.5, 0.4164], ["C", 0.6667, 0.8333, 0.4164], ["C", 0.5, 1.0, 0.4164], ["C", 0.6667, 0.3333, 0.4164], ["C", 0.8333, 0.6667, 0.4164], ["C", 0.8333, 0.1667, 0.4164], ["Si", 1.0, 0.5, 0.3754], ["Si", 0.1667, 0.8333, 0.3754], ["Si", 0.0, 0.0, 0.3754], ["Si", 0.1667, 0.3333, 0.3754], ["Si", 0.3333, 0.6667, 0.3754], ["Si", 0.3333, 0.1667, 0.3754], ["Si", 0.5, 0.5, 0.3754], ["Si", 0.6667, 0.8333, 0.3754], ["Si", 0.5, 1.0, 0.3754], ["Si", 0.6667, 0.3333, 0.3754], ["Si", 0.8333, 0.6667, 0.3754], ["Si", 0.8333, 0.1667, 0.3754], ["C", 0.1667, 0.6667, 0.3618], ["C", 0.3333, 0.0, 0.3618], ["C", 0.1667, 0.1667, 0.3618], ["C", 0.3333, 0.5, 0.3618], ["C", 0.5, 0.8333, 0.3618], ["C", 0.5, 0.3333, 0.3618], ["C", 0.6667, 0.6667, 0.3618], ["C", 0.8333, 0.0, 0.3618], ["C", 0.6667, 0.1667, 0.3618], ["C", 0.8333, 0.5, 0.3618], ["C", 0.0, 0.8333, 0.3618], ["C", 0.0, 0.3333, 0.3618], ["H", 0.1667, 0.6667, 0.3386], ["H", 0.3333, 0.0, 0.3386], ["H", 0.1667, 0.1667, 0.3386], ["H", 0.3333, 0.5, 0.3386], ["H", 0.5, 0.8333, 0.3386], ["H", 0.5, 0.3333, 0.3386], ["H", 0.6667, 0.6667, 0.3386], ["H", 0.8333, 0.0, 0.3386], ["H", 0.6667, 0.1667, 0.3386], ["H", 0.8333, 0.5, 0.3386], ["H", 0.0, 0.8333, 0.3386], ["H", 0.0, 0.3333, 0.3386], ["Si", 0.0022, 0.4988, 0.0006], ["Si", 0.1613, 0.8349, 0.9999], ["Si", 0.998, 0.9956, 0.0012], ["Si", 0.1654, 0.3358, 0.0011], ["Si", 0.3325, 0.6661, 0.0008], ["Si", 0.3347, 0.171, 0.9996], ["Si", 0.5008, 0.5013, 0.9998], ["Si", 0.6681, 0.8315, 0.0004], ["Si", 0.4997, 0.9959, 0.9994], ["Si", 0.6659, 0.3342, 0.9992], ["Si", 0.8317, 0.6645, 0.9996], ["Si", 0.8336, 0.1676, 0.9986], ["C", 0.1662, 0.6693, 0.0131], ["C", 0.3341, 0.0008, 0.012], ["C", 0.1658, 0.1672, 0.013], ["C", 0.3334, 0.5, 0.014], ["C", 0.5002, 0.8331, 0.014], ["C", 0.4999, 0.3336, 0.0139], ["C", 0.6672, 0.6667, 0.0143], ["C", 0.8338, 0.0017, 0.0127], ["C", 0.6654, 0.1652, 0.0118], ["C", 0.835, 0.4985, 0.0133], ["C", 0.9967, 0.8303, 0.0148], ["C", 0.9972, 0.3309, 0.0143], ["Si", 0.1663, 0.6675, 0.0543], ["Si", 0.3339, 0.0002, 0.0539], ["Si", 0.1668, 0.1671, 0.0543], ["Si", 0.3339, 0.5, 0.0545], ["Si", 0.4999, 0.8332, 0.0546], ["Si", 0.5, 0.3335, 0.0543], ["Si", 0.6668, 0.6666, 0.0545], ["Si", 0.8335, 0.0005, 0.0541], ["Si", 0.6664, 0.1664, 0.0538], ["Si", 0.8337, 0.4998, 0.0541], ["Si", 0.9988, 0.8319, 0.0548], ["Si", 0.9988, 0.3323, 0.0547], ["C", 0.1667, 0.5, 0.0681], ["C", 0.3333, 0.8333, 0.0681], ["C", 0.1667, 1.0, 0.0681], ["C", 0.3333, 0.3333, 0.0681], ["C", 0.5, 0.6667, 0.0681], ["C", 0.5, 0.1667, 0.0681], ["C", 0.6667, 0.5, 0.0681], ["C", 0.8333, 0.8333, 0.0681], ["C", 0.6667, 1.0, 0.0681], ["C", 0.8333, 0.3333, 0.0681], ["C", 0.0, 0.6667, 0.0681], ["C", 0.0, 0.1667, 0.0681], ["Si", 0.1667, 0.5, 0.1091], ["Si", 0.3333, 0.8333, 0.1091], ["Si", 0.1667, 1.0, 0.1091], ["Si", 0.3333, 0.3333, 0.1091], ["Si", 0.5, 0.6667, 0.1091], ["Si", 0.5, 0.1667, 0.1091], ["Si", 0.6667, 0.5, 0.1091], ["Si", 0.8333, 0.8333, 0.1091], ["Si", 0.6667, 1.0, 0.1091], ["Si", 0.8333, 0.3333, 0.1091], ["Si", 0.0, 0.6667, 0.1091], ["Si", 0.0, 0.1667, 0.1091], ["C", 0.1667, 0.6667, 0.1227], ["C", 0.3333, 0.0, 0.1227], ["C", 0.1667, 0.1667, 0.1227], ["C", 0.3333, 0.5, 0.1227], ["C", 0.5, 0.8333, 0.1227], ["C", 0.5, 0.3333, 0.1227], ["C", 0.6667, 0.6667, 0.1227], ["C", 0.8333, 0.0, 0.1227], ["C", 0.6667, 0.1667, 0.1227], ["C", 0.8333, 0.5, 0.1227], ["C", 0.0, 0.8333, 0.1227], ["C", 0.0, 0.3333, 0.1227], ["Si", 0.1667, 0.6667, 0.1636], ["Si", 0.3333, 0.0, 0.1636], ["Si", 0.1667, 0.1667, 0.1636], ["Si", 0.3333, 0.5, 0.1636], ["Si", 0.5, 0.8333, 0.1636], ["Si", 0.5, 0.3333, 0.1636], ["Si", 0.6667, 0.6667, 0.1636], ["Si", 0.8333, 0.0, 0.1636], ["Si", 0.6667, 0.1667, 0.1636], ["Si", 0.8333, 0.5, 0.1636], ["Si", 0.0, 0.8333, 0.1636], ["Si", 0.0, 0.3333, 0.1636], ["C", 1.0, 0.5, 0.1771], ["C", 0.1667, 0.8333, 0.1771], ["C", 0.0, 0.0, 0.1771], ["C", 0.1667, 0.3333, 0.1771], ["C", 0.3333, 0.6667, 0.1771], ["C", 0.3333, 0.1667, 0.1771], ["C", 0.5, 0.5, 0.1771], ["C", 0.6667, 0.8333, 0.1771], ["C", 0.5, 1.0, 0.1771], ["C", 0.6667, 0.3333, 0.1771], ["C", 0.8333, 0.6667, 0.1771], ["C", 0.8333, 0.1667, 0.1771], ["Si", 1.0, 0.5, 0.2181], ["Si", 0.1667, 0.8333, 0.2181], ["Si", 0.0, 0.0, 0.2181], ["Si", 0.1667, 0.3333, 0.2181], ["Si", 0.3333, 0.6667, 0.2181], ["Si", 0.3333, 0.1667, 0.2181], ["Si", 0.5, 0.5, 0.2181], ["Si", 0.6667, 0.8333, 0.2181], ["Si", 0.5, 1.0, 0.2181], ["Si", 0.6667, 0.3333, 0.2181], ["Si", 0.8333, 0.6667, 0.2181], ["Si", 0.8333, 0.1667, 0.2181], ["C", 0.1667, 0.6667, 0.2318], ["C", 0.3333, 0.0, 0.2318], ["C", 0.1667, 0.1667, 0.2318], ["C", 0.3333, 0.5, 0.2318], ["C", 0.5, 0.8333, 0.2318], ["C", 0.5, 0.3333, 0.2318], ["C", 0.6667, 0.6667, 0.2318], ["C", 0.8333, 0.0, 0.2318], ["C", 0.6667, 0.1667, 0.2318], ["C", 0.8333, 0.5, 0.2318], ["C", 0.0, 0.8333, 0.2318], ["C", 0.0, 0.3333, 0.2318], ["H", 0.1667, 0.6667, 0.255], ["H", 0.3333, 0.0, 0.255], ["H", 0.1667, 0.1667, 0.255], ["H", 0.3333, 0.5, 0.255], ["H", 0.5, 0.8333, 0.255], ["H", 0.5, 0.3333, 0.255], ["H", 0.6667, 0.6667, 0.255], ["H", 0.8333, 0.0, 0.255], ["H", 0.6667, 0.1667, 0.255], ["H", 0.8333, 0.5, 0.255], ["H", 0.0, 0.8333, 0.255], ["H", 0.0, 0.3333, 0.255], ["B", 0.801, 0.9095, 0.7868], ["B", 0.0001, 0.3728, 0.7911], ["Al", 0.1367, 0.114, 0.8568], ["O", 0.871, 0.5942, 0.8854], ["O", 0.2874, 0.446, 0.7267], ["O", 0.3578, 0.3652, 0.7835], ["O", 0.4792, 0.4233, 0.6809], ["O", 0.3347, 0.1798, 0.9644], ["O", 0.3582, 0.8109, 0.7513], ["O", 0.8415, 0.1788, 0.9625], ["O", 0.8865, 0.75, 0.8482], ["O", 0.496, 0.4734, 0.6274], ["O", 0.702, 0.797, 0.7716], ["Al", 0.6102, 0.2848, 0.8509], ["Al", 0.4983, 0.0732, 0.6966], ["Al", 0.349, 0.0218, 0.8842], ["B", 0.0376, 0.367, 0.9054], ["O", 0.8506, 0.8898, 0.8141], ["O", 0.8303, 0.2907, 0.7354], ["O", 0.9281, 0.4551, 0.789], ["B", 0.9269, 0.4188, 0.7209], ["O", 0.884, 0.8042, 0.7193], ["B", 0.5142, 0.1928, 0.7926], ["O", 0.1875, 0.0015, 0.8709], ["B", 0.5231, 0.0453, 0.9349], ["O", 0.5149, 0.5045, 0.9649], ["O", 0.9005, 0.527, 0.7302], ["O", 0.1314, 0.7998, 0.7118], ["Al", 0.3292, 0.2727, 0.8155], ["O", 0.6488, 0.2511, 0.7822], ["O", 0.1661, 0.0284, 0.9293], ["O", 0.09, 0.3827, 0.7699], ["O", 0.0261, 0.433, 0.7021], ["O", 0.6425, 0.3108, 0.6299], ["Al", 0.6807, 0.1631, 0.6452], ["B", 0.8013, 0.1883, 0.9351], ["B", 0.9127, 0.5979, 0.6447], ["O", 0.1774, 0.3574, 0.6287], ["O", 0.295, 0.3039, 0.8548], ["O", 0.0762, 0.3802, 0.8755], ["O", 0.6417, 0.4809, 0.9117], ["Al", 0.018, 0.6352, 0.8056], ["O", 0.1374, 0.4635, 0.9232], ["O", 0.6602, 0.8311, 0.9655], ["O", 0.3964, 0.0803, 0.7802], ["O", 0.7208, 0.8541, 0.6274], ["B", 0.6042, 0.4871, 0.7397], ["O", 0.3318, 0.0311, 0.7177], ["O", 0.4917, 0.7204, 0.6898], ["O", 0.4779, 0.2078, 0.8775], ["O", 0.0035, 0.9772, 0.9661], ["Al", 0.9486, 0.6831, 0.7079], ["B", 0.4439, 0.8037, 0.6836], ["O", 0.165, 0.8615, 0.6288], ["O", 0.582, 0.5957, 0.7267], ["O", 0.1496, 0.9954, 0.683], ["O", 0.2647, 0.468, 0.6736], ["O", 0.3383, 0.6657, 0.8728], ["O", 0.6947, 0.5099, 0.7608], ["O", 0.4074, 0.897, 0.6795], ["O", 0.1602, 0.358, 0.9658], ["O", 0.5407, 0.3503, 0.7253], ["B", 0.4288, 0.6522, 0.8943], ["O", 0.3214, 0.1669, 0.6302], ["O", 0.5043, 0.9701, 0.9622], ["O", 0.637, 0.4602, 0.8626], ["O", 0.819, 0.6488, 0.9647], ["O", 0.8304, 0.1765, 0.628], ["B", 0.9298, 0.6552, 0.8586], ["B", 0.2801, 0.1631, 0.9366], ["B", 0.292, 0.7221, 0.7733], ["B", 0.3495, 0.6314, 0.8133], ["O", 0.7582, 0.262, 0.8517], ["O", 0.3381, 0.6688, 0.9656], ["Al", 0.4997, 0.7896, 0.9495], ["O", 0.4947, 0.2237, 0.6792], ["B", 0.1148, 0.4444, 0.9531], ["O", 0.8539, 0.9108, 0.6701], ["O", 0.1822, 0.7099, 0.7888], ["O", 0.4153, 0.5173, 0.8887], ["O", 0.8467, 0.6584, 0.6279], ["O", 0.9666, 0.1182, 0.8528], ["O", 0.4107, 0.7644, 0.8258], ["O", 0.316, 0.6195, 0.631], ["O", 0.6628, 0.1294, 0.9251], ["O", 0.3344, 0.2694, 0.9171], ["O", 0.9029, 0.2557, 0.9122], ["Al", 0.1601, 0.0029, 0.6458], ["O", 0.4067, 0.0049, 0.9191], ["Al", 0.2666, 0.4601, 0.863], ["B", 0.8484, 0.9156, 0.6423], ["O", 0.3912, 0.911, 0.8623], ["Al", 0.4876, 0.3271, 0.6462], ["Al", 0.778, 0.3994, 0.7632], ["O", 0.2799, 0.5033, 0.8262], ["Al", 0.7221, 0.7847, 0.7353], ["O", 0.684, 0.1363, 0.6827], ["Al", 0.4041, 0.9902, 0.7503], ["Al", 0.1335, 0.3548, 0.7021], ["Al", 0.426, 0.538, 0.7001], ["Al", 0.9344, 0.9846, 0.7026], ["O", 0.8703, 0.053, 0.7807], ["O", 0.9063, 0.607, 0.6734], ["O", 0.6645, 0.3459, 0.9642], ["O", 0.9779, 0.287, 0.8151], ["B", 0.2549, 0.4839, 0.6441], ["O", 0.1457, 0.8551, 0.9647], ["O", 0.4893, 0.2483, 0.8189], ["B", 0.1007, 0.9455, 0.9533], ["O", 0.5036, 0.7532, 0.9133], ["B", 0.7249, 0.5193, 0.8869], ["B", 0.3799, 0.7888, 0.8542], ["B", 0.5039, 0.3317, 0.6974], ["Al", 0.9754, 0.1077, 0.813], ["Al", 0.7436, 0.1125, 0.7196], ["O", 0.0391, 0.1707, 0.7039], ["O", 0.5239, 0.0218, 0.6293], ["Al", 0.2739, 0.4423, 0.766], ["O", 0.9757, 0.5252, 0.6304], ["O", 0.1481, 0.1232, 0.8164], ["B", 0.2011, 0.9375, 0.7042], ["O", 0.9247, 0.7253, 0.7978], ["O", 0.5674, 0.0597, 0.7307], ["O", 0.9927, 0.9908, 0.6278], ["O", 0.3496, 0.6283, 0.7819], ["O", 0.0294, 0.4922, 0.9653], ["Al", 0.4606, 0.3631, 0.8907], ["B", 0.8875, 0.7826, 0.8196], ["Al", 0.6641, 0.5, 0.9503], ["O", 0.0128, 0.6169, 0.8431], ["O", 0.7689, 0.9613, 0.7205], ["Al", 0.9163, 0.2587, 0.8535]]}, "definitions": "The barrier for holes is the channel's valence edge less the insulator's, and that for electrons is the insulator's conduction edge less the channel's. By our own rule, the glass's valence edge passes over one filled level for every 20 anions, which in oxides usually puts it 0.2 to 0.7 eV under the highest, and with nitrogen can put it further. Its conduction edge passes over up to as many empty levels that are spread over fewer than ten atoms.", "run_times": ["r²SCAN and HSE06 on the channel's crystal (8 atoms): 8 s on 16 vCPUs (Intel Xeon).", "melt, quench and vibrations of the glass with PET-MAD, 6 runs (130 atoms): 977 to 2,703 s each on 4 vCPUs (AMD EPYC, Intel Xeon).", "r²SCAN relaxation of the glass in the DFT code, 6 runs (130 atoms): 220 to 573 s each on 16 vCPUs (AMD EPYC, Intel Xeon).", "levels of the glass in the DFT code, once with HSE06 and twice with dielectric-dependent PBE0, 6 runs (130 atoms): 246 to 554 s each on 16 vCPUs (AMD EPYC, Intel Xeon).", "melt and quench of the insulator on the channel with PET-MAD, 10 runs (300 atoms): 1,374 to 2,639 s each on 16 vCPUs (AMD EPYC, Intel Xeon).", "r²SCAN relaxation of the stack in the DFT code, 10 runs (396 atoms): 157 to 481 s each on 16 vCPUs (AMD EPYC, Intel Xeon)."]}